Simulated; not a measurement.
{"formula": "BaGe3", "space_group": "P6_3/mmc", "property": "phonon spectrum", "method": {"name": "harmonic phonons by finite displacements in r²SCAN", "program": "The DFT code for the forces and phonopy 4.13 for the interpolation, with our own scripts for the force constants and sums", "known_error": "In our tests on crystals that r²SCAN makes metals without moments, the entropy at 298 K was typically 2% from the measured one and at worst 13% too low (13 crystals), the highest optical frequency at Γ, without any longitudinal shift, typically 4% and at worst 14% (14), and the zone's boundary wasn't tested."}, "notes": ["The force constants are from frozen waves at 6 distinct wavevectors, on a superlattice that is at least 13 Å across.", "The electrons are smeared by 0.15 eV, which weakens any anomaly that comes from the Fermi surface.", "The sums over the modes are given whether or not the crystal survives to each temperature, and leave out anharmonicity, thermal expansion and the electrons' part.", "The k-points can move a metal's low modes far: in our tests a denser mesh raised one by half in one metal, and made a large imaginary one real in another.", "An instability that the Fermi surface causes between the calculated wavevectors could be missed, as could a weak one to a uniform strain.", "The Debye temperature is that of a Debye spectrum with the same mean frequency, and can lie far from the usual one, which rests on the sound waves.", "The dispersion's lines are in the reciprocal axes of the conventional cell, and run from Γ up to the wave that doubles the primitive cell. A point with * is interpolated, which is least sure for the lowest branches, and can make a real mode imaginary."], "caution": "The crystal's structure or ground state is in some doubt; see the notes after the results.", "values": {"has_imaginary_modes": false, "highest_frequency_cm-1": 244, "optical_frequencies_at_gamma_cm-1": [52, 69, 86, 86, 87, 89, 89, 89, 108, 110, 110, 111, 111, 114, 114, 180, 180, 181, 181, 230, 244], "frequencies_at_zone_boundary_cm-1": {"M": [39, 41, 51, 61, 71, 79, 82, 89, 91, 93, 96, 98, 108, 109, 111, 113, 115, 118, 178, 179, 180, 182, 233, 235], "A": [53, 53, 53, 53, 60, 60, 62, 62, 62, 62, 95, 95, 97, 97, 101, 101, 101, 101, 174, 174, 174, 174, 232, 232], "L": [54, 54, 54, 54, 60, 60, 68, 68, 80, 80, 93, 93, 98, 98, 98, 98, 108, 108, 173, 173, 176, 176, 231, 231]}, "dispersion_cm-1": {"(ζ, 0, 0)": {"ζ = 0": [0, 0, 0, 52, 69, 86, 86, 87, 89, 89, 89, 108, 110, 110, 111, 111, 114, 114, 180, 180, 181, 181, 230, 244], "ζ = 1/8*": [13, 14, 25, 53, 68, 83, 86, 87, 89, 90, 90, 108, 110, 110, 111, 111, 114, 115, 180, 180, 181, 181, 231, 243], "ζ = 1/4*": [25, 26, 49, 55, 64, 78, 85, 87, 89, 91, 93, 108, 108, 109, 112, 112, 114, 116, 179, 180, 180, 181, 232, 240], "ζ = 3/8*": [35, 35, 54, 61, 69, 73, 83, 88, 89, 93, 96, 103, 108, 109, 112, 113, 115, 118, 178, 179, 180, 182, 232, 237], "ζ = 1/2": [39, 41, 51, 61, 71, 79, 82, 89, 91, 93, 96, 98, 108, 109, 111, 113, 115, 118, 178, 179, 180, 182, 233, 235]}, "(ζ, ζ, 0)": {"ζ = 0": [0, 0, 0, 52, 69, 86, 86, 87, 89, 89, 89, 108, 110, 110, 111, 111, 114, 114, 180, 180, 181, 181, 230, 244], "ζ = 1/6*": [28, 32, 54, 55, 63, 79, 81, 88, 89, 92, 93, 108, 108, 109, 111, 112, 115, 117, 179, 179, 180, 181, 232, 239], "ζ = 1/4*": [40, 48, 56, 57, 67, 74, 82, 90, 90, 92, 98, 104, 107, 109, 110, 112, 116, 118, 178, 179, 180, 181, 233, 235], "ζ = 1/3*": [46, 54, 54, 62, 62, 72, 80, 91, 91, 99, 100, 101, 101, 109, 111, 111, 117, 117, 178, 178, 180, 180, 233, 234], "ζ = 1/2": [39, 41, 51, 61, 71, 79, 82, 89, 91, 93, 96, 98, 108, 109, 111, 113, 115, 118, 178, 179, 180, 182, 233, 235]}, "(0, 0, ζ)": {"ζ = 0": [0, 0, 0, 52, 69, 86, 86, 87, 89, 89, 89, 108, 110, 110, 111, 111, 114, 114, 180, 180, 181, 181, 230, 244], "ζ = 1/8*": [17, 17, 27, 57, 72, 85, 85, 88, 89, 89, 94, 103, 103, 110, 110, 110, 112, 112, 179, 179, 182, 182, 230, 240], "ζ = 1/4": [34, 34, 45, 62, 78, 78, 79, 85, 85, 86, 86, 89, 101, 102, 102, 111, 111, 111, 173, 173, 185, 185, 231, 233], "ζ = 3/8*": [48, 48, 55, 55, 55, 63, 72, 72, 74, 74, 87, 91, 99, 99, 101, 106, 106, 106, 170, 170, 181, 181, 231, 232], "ζ = 1/2": [53, 53, 53, 53, 60, 60, 62, 62, 62, 62, 95, 95, 97, 97, 101, 101, 101, 101, 174, 174, 174, 174, 232, 232]}}, "density_of_states": {"bin_width_cm-1": 20, "percent_of_modes": [0, 2, 12, 17, 21, 22, 0, 0, 10, 6, 0, 8, 0]}, "mean_frequency_cm-1": 111, "mean_frequency_by_element_cm-1": {"Ba": 78, "Ge": 122}, "debye_temperature_of_the_mean_frequency_K": 214, "widest_gap_cm-1": 50, "branch_groups": [{"branches": 18, "range_cm-1": [0, 118], "kinetic_energy_percent": {"Ge": 67, "Ba": 33}}, {"branches": 4, "range_cm-1": [168, 185], "kinetic_energy_percent": {"Ge": 98}}, {"branches": 2, "range_cm-1": [228, 244], "kinetic_energy_percent": {"Ge": 100}}], "zero_point_energy_meV_per_atom": 20.7, "vibrational_free_energy_meV_per_atom": {"50 K": 19, "100 K": 12, "200 K": -16, "298 K": -56, "600 K": -222, "1000 K": -503}, "vibrational_entropy_J_per_K_mol_atoms": {"50 K": 7.5, "100 K": 18.9, "200 K": 34.1, "298 K": 43.7, "600 K": 60.8, "1000 K": 73.5}, "isochoric_heat_capacity_J_per_K_mol_atoms": {"50 K": 12.6, "100 K": 19.9, "200 K": 23.4, "298 K": 24.2, "600 K": 24.8, "1000 K": 24.9}, "isochoric_specific_heat_at_298_K_J_per_g_K": 0.273, "mean_on_site_force_constant_N_per_m": {"Ba": 55, "Ge": 78}, "rms_displacement_along_one_axis_at_298_K_Å": {"Ba": 0.114, "Ge": 0.118}, "rms_displacement_along_one_axis_at_0_K_Å": {"Ba": 0.042, "Ge": 0.049}, "rms_displacement_by_axis_at_298_K_Å": {"Ba": {"c": 0.136, "perpendicular to c": 0.101}, "Ge": {"c": 0.14, "perpendicular to c": 0.105}}}, "measured": ["Measured: Debye temperature 205 K (polycrystal, calorimetric, normal-state low-temperature heat capacity)."], "structure": {"cell": {"a": 6.849, "c": 5.131}, "sites": [["Ba", "2c", "1/3", "2/3", 0.25], ["Ge", "6h", 0.8746, 0.7492, 0.25]], "relaxed_in": "r²SCAN", "starting_structure": "a calculated one from the Materials Project"}, "ground_state": {"method": "r²SCAN", "program": "dft", "energy_above_hull_meV_per_atom": 83, "magnetic_order": "none"}, "notes_on_the_results": {"notes": ["The zone's boundary is listed only where a wave doubles the cell. The softest mode there has 68% of its kinetic energy on Ge and 32% on Ba, and moves the atoms mostly perpendicular to c. Ge moves furthest.", "The remaining notes are on the crystal's structure and ground state.", "Learned potentials relaxed some other structures of this formula and put them higher, and DFT didn't calculate them, so one may still be lower."]}, "run_times": {"this_property": ["r²SCAN single point (8 atoms, 768 k-points): 20 s on 4 vCPUs (AMD EPYC).", "r²SCAN single point, 20 runs: from 29 s (8 atoms, 768 k-points) to 3.1 min (32 atoms, 192 k-points) on 16 vCPUs (AMD EPYC), summing to 31 min.", "phonopy, phonon spectrum and thermal properties from given force constants (8 atoms): 2 s on 4 vCPUs (Intel Xeon).", "phonopy, phonon density of states from given force constants (8 atoms): 2 s on 4 vCPUs (Intel Xeon).", "phonopy, phonon dispersion from given force constants (8 atoms): 2 s on 4 vCPUs (AMD EPYC).", "Together these used 8.2 vCPU-hours."]}}